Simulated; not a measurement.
{"formula": "HoHSe", "space_group": "P-6m2", "property": "refractive index and optical absorption", "method": {"name": "r²SCAN by independent particles, moved to HSE06's gap, without excitons, local fields, phonons or spin–orbit coupling", "program": "our DFT code"}, "notes": ["The 4f electrons of Ho are held in the core, so every transition from or to them is missing, and the real crystal can absorb light below these onsets.", "The onsets share the error of HSE06's gap. In our tests on six semiconductors with 4f electrons in the core, HSE06's gap was narrower than the measured one, mostly an edge of absorption, by 0.35 eV on average and by up to 0.6.", "The remaining notes are on the crystal's structure and ground state.", "Ho is calculated as trivalent, with its 4f electrons held in the core, so their moment and levels are left out. Its PAW file is pslibrary's, regenerated with an added f projector that was set by agreement with VASP.", "The gap in r²SCAN is usually too narrow, but the 4f levels that are left out, above all Pr's and Tb's, can really lie inside a wide gap, and make the real one narrower still."], "caution": "The crystal's structure or ground state is in some doubt; see the notes after the results.", "structure": {"cell": {"a": 3.803, "c": 3.885}, "sites": [["Ho", "1a", 0, 0, 0], ["H", "1c", "1/3", "2/3", 0], ["Se", "1f", "2/3", "1/3", 0.5]], "relaxed_in": "r²SCAN", "starting_structure": "a calculated one from the Materials Project"}, "values": {"refractive_index_at_long_wavelengths": 2.74, "electronic_permittivity": 7.51, "refractive_index_at_589_nm": 2.94, "birefringence_at_long_wavelengths": 0.03, "birefringence_at_589_nm": 0.003, "abbe_number": null, "onset_of_direct_absorption_at_1_per_μm_eV": 2.74, "onset_above_band_gap_eV": 0.5, "onset_of_direct_absorption_at_10_per_μm_eV": 3.77, "direct_absorption_at_589_nm_per_μm": 0, "efficiency_of_an_ideal_solar_cell_0.5_μm_thick_by_direct_absorption_percent": 6.2}, "ground_state": {"method": "r²SCAN", "program": "our DFT code", "energy_above_hull_meV_per_atom": 0, "magnetic_order_without_4f_moments": "none"}, "notes_on_the_results": {"notes": ["Every transition is moved up by 0.36 eV, which makes the least direct gap 2.73 eV, as in HSE06. The band gap in HSE06 is 2.24 eV, and without phonons nothing is absorbed between the two.", "The transition across r²SCAN's least direct gap, at A, is allowed: its Kane energy 2|p|²/m is 11.08 eV, as a mean over polarisations (17 across c and 0.00 along c). That is summed over the 2 transitions within about 0.03 eV of the lowest.", "Some polarisation reaches 1 per μm at 2.73 eV, and at 3.73 eV all of them do, a spread of 0.99 eV. By axis, it is first reached at 2.73 eV across c and 3.73 eV along c.", "Up to 10 eV, the mean ε₂, smoothed, has peaks of 13 at 4.5 eV and 14 at 6.0 eV.", "The mean index rises by 0.1909 from 656 to 486 nm, for an Abbe number of 10.2, which doesn't count, since the crystal absorbs at or near those wavelengths.", "Sunlight (AM1.5G) offers 9.9 mA/cm² above the band gap of 2.24 eV, of which a film 500 nm thick on a mirror, with no reflection at its front, absorbs 3.5 by direct transitions. With only the radiative loss of a perfect absorber with that gap, a film's efficiency would be 6.2%. With so indirect a gap a real film also absorbs with a phonon's help, as silicon does, and could be far more efficient.", "The remaining notes are on the crystal's structure and ground state.", "Learned potentials relaxed some other structures of this formula and put them higher, and DFT didn't calculate them, so one may still be lower."], "on_the_method": {"known_error": "We have no test with 4f electrons held in the core, and in our tests on 54 other crystals with direct gaps over 1.2 eV, it missed the refractive index measured below the gap by 3% on average."}}, "run_times": {"this_property": ["Our DFT code, HSE06 single point with band energies (3 atoms, 6×6×6 k-mesh, bands at 1 k-point): 20 s on 16 vCPUs (AMD EPYC).", "Our DFT code, r²SCAN single point with independent-particle optics, 2 runs (3 atoms, 448 k-points): 4 s (1 k-point for the optics, 11 empty bands) and 22 s (16 empty bands) on 4 vCPUs (AMD EPYC).", "Together these used 7.1 vCPU-minutes."]}}